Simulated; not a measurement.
{"formula": "Li2SnF6", "space_group": "P-31m", "property": "effective masses", "method": {"name": "r²SCAN without spin–orbit coupling or phonons, as the bare bands' conductivity masses, averaged over each edge's carriers at 300 K", "program": "The DFT code and BoltzTraP2 26.3.1", "known_error": "We have no test on bands as narrow as its holes', whose masses depend strongly on the functional, and whose real carriers often hop as small polarons, while in our tests the electrons' masses of 12 semiconductors were 8% off HSE06's."}, "notes": ["A carrier's mass is the harmonic mean over directions.", "The distance to the next band is the least at one k-point, among the states within 0.1 eV of the edge.", "The remaining notes are on the crystal's structure and ground state.", "The gap of a halide in r²SCAN is typically 25 to 35% too narrow, by our tests."], "caution": "The crystal's structure or ground state is in some doubt; see the notes after the results.", "structure": {"cell": {"a": 4.924, "c": 4.554}, "sites": [["Li", "2c", "1/3", "2/3", 0], ["Sn", "1b", 0, 0, 0.5], ["F", "6k", 0.3269, 0, 0.2466]], "relaxed_in": "r²SCAN", "starting_structure": "a calculated one from the Materials Project"}, "values": {"electron_mass_mₑ": 0.82, "electron_density_of_states_mass_mₑ": 0.81, "effective_density_of_conduction_states_at_300_K_per_cm3": 1.8e+19, "conduction_bottom_at": "Γ", "distance_to_the_next_conduction_band_eV": "over 5", "hole_mass_mₑ": 12, "hole_masses_by_direction_mₑ": {"in the ab plane": 17, "along c": 6.9}, "hole_density_of_states_mass_mₑ": 25, "effective_density_of_valence_states_at_300_K_per_cm3": 3.1e+21, "valence_top_at": "M", "distance_to_the_next_valence_band_eV": 0.0}, "ground_state": {"method": "r²SCAN", "program": "dft", "energy_above_hull_meV_per_atom": 0, "magnetic_order": "none"}, "notes_on_the_results": {"notes": ["Electrons, whose edge lies at Γ: 0.82 mₑ in all directions. Their density-of-states mass, with all bands and valleys, is 0.81 mₑ. At the edge's own wavevector, the next band lies 5.77 eV higher. Among the states within 0.1 eV of the edge, that vertical distance falls to about 5.52 eV.", "The remaining notes are on the crystal's structure and ground state.", "Learned potentials relaxed some other structures of this formula and put them higher, and DFT didn't calculate them, so one may still be lower."]}, "run_times": {"this_property": ["r²SCAN single point with band energies, 3 runs (9 atoms, 5×5×5 k-mesh): from 5 s (bands at 1 k-point) to 10 s (bands at 88 k-points) on 4 vCPUs (Intel Xeon), summing to 24 s.", "r²SCAN single point with band energies, 3 runs (9 atoms, 5×5×5 k-mesh): from 5 s (bands at 297 k-points) to 6 s (bands at 320 k-points) on 16 vCPUs (Intel Xeon), summing to 16 s.", "BoltzTraP2, band interpolation and Boltzmann transport (9 atoms, 7 bands, 459 irreducible k-points): 11 s on 4 vCPUs (AMD EPYC).", "Together these used 6.6 vCPU-minutes."]}}